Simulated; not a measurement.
{"formula": "CaScSi3O8(OH)", "space_group": "P-1", "property": "infrared spectrum", "method": {"name": "r²SCAN, from the harmonic vibrations at Γ and the Born charges", "program": "dft", "known_error": "In our tests of r²SCAN on 200 measured infrared and Raman lines of 41 crystals, half of the frequencies were within 1.6% and nine in ten within 7%, soft ones worst, but no intensity was compared with a measurement."}, "notes": ["By symmetry, the optical modes are 45Ag, seen in Raman spectra alone; and 42Au, seen in infrared spectra alone.", "Only a few kinds of bond are examined in naming a mode's motion, so it may also stretch others.", "The lines are at their harmonic, transverse frequencies. Stability away from Γ wasn't calculated. Intensities are areas, averaged over directions and for a mole of the formula as it's written. A relative one has the largest as 100, and is null where symmetry forbids the line. Only the main shares of the kinetic energy are given.", "Harmonic stretches of bonds to H lie several per cent above the real ones.", "The remaining notes are on the crystal's structure and ground state.", "The gap in r²SCAN is typically 20 to 30% too narrow, by our tests."], "values": {"infrared_active_lines": 42, "strongest_line_cm-1": 2929, "its_intensity_km_per_mol": 3007, "total_intensity_km_per_mol": 14443, "highest_polar_longitudinal_frequency_cm-1": 2982, "lines": [{"frequency_cm-1": 105, "symmetry": "Ag", "relative_intensity": null, "raman_active": true, "kinetic_energy": "O 48%, Si 33%, Ca 15%"}, {"frequency_cm-1": 109, "symmetry": "Au", "relative_intensity": 0, "raman_active": false, "kinetic_energy": "O 63%, Ca 18%"}, {"frequency_cm-1": 110, "symmetry": "Ag", "relative_intensity": null, "raman_active": true, "kinetic_energy": "O 54%, Ca 33%"}, {"frequency_cm-1": 119, "symmetry": "Ag", "relative_intensity": null, "raman_active": true, "kinetic_energy": "O 61%, Si 27%"}, {"frequency_cm-1": 124, "symmetry": "Au", "relative_intensity": 2, "raman_active": false, "kinetic_energy": "Ca 61%, O 27%"}, {"frequency_cm-1": 125, "symmetry": "Ag", "relative_intensity": null, "raman_active": true, "kinetic_energy": "Ca 51%, O 23%, Si 15%"}, {"frequency_cm-1": 145, "symmetry": "Au", "relative_intensity": 1, "raman_active": false, "kinetic_energy": "O 39%, Ca 37%"}, {"frequency_cm-1": 149, "symmetry": "Ag", "relative_intensity": null, "raman_active": true, "kinetic_energy": "O 46%, Ca 33%"}, {"frequency_cm-1": 150, "symmetry": "Ag", "relative_intensity": null, "raman_active": true, "kinetic_energy": "O 51%, Si 24%"}, {"frequency_cm-1": 167, "symmetry": "Au", "relative_intensity": 1, "raman_active": false, "kinetic_energy": "O 60%, Sc 18%"}, {"frequency_cm-1": 175, "symmetry": "Ag", "relative_intensity": null, "raman_active": true, "kinetic_energy": "O 59%, Ca 22%"}, {"frequency_cm-1": 187, "symmetry": "Au", "relative_intensity": 5, "raman_active": false, "kinetic_energy": "O 57%, Ca 28%"}, {"frequency_cm-1": 198, "symmetry": "Ag", "relative_intensity": null, "raman_active": true, "kinetic_energy": "O 61%, Sc 29%"}, {"frequency_cm-1": 201, "symmetry": "Au", "relative_intensity": 0, "raman_active": false, "kinetic_energy": "O 75%"}, {"frequency_cm-1": 207, "symmetry": "Ag", "relative_intensity": null, "raman_active": true, "kinetic_energy": "O 63%, Si 21%"}, {"frequency_cm-1": 217, "symmetry": "Ag", "relative_intensity": null, "raman_active": true, "kinetic_energy": "O 74%"}, {"frequency_cm-1": 217, "symmetry": "Au", "relative_intensity": 2, "raman_active": false, "kinetic_energy": "O 79%"}, {"frequency_cm-1": 224, "symmetry": "Ag", "relative_intensity": null, "raman_active": true, "kinetic_energy": "O 58%, Ca 17%, Sc 16%"}, {"frequency_cm-1": 230, "symmetry": "Au", "relative_intensity": 3, "raman_active": false, "kinetic_energy": "O 76%"}, {"frequency_cm-1": 240, "symmetry": "Au", "relative_intensity": 0, "raman_active": false, "kinetic_energy": "O 71%, Si 16%"}, {"frequency_cm-1": 244, "symmetry": "Ag", "relative_intensity": null, "raman_active": true, "kinetic_energy": "O 52%, Ca 21%"}, {"frequency_cm-1": 255, "symmetry": "Ag", "relative_intensity": null, "raman_active": true, "kinetic_energy": "O 51%, Sc 20%, Si 20%"}, {"frequency_cm-1": 260, "symmetry": "Au", "relative_intensity": 3, "raman_active": false, "kinetic_energy": "O 63%, Si 25%"}, {"frequency_cm-1": 267, "symmetry": "Au", "relative_intensity": 6, "raman_active": false, "kinetic_energy": "O 55%, Sc 20%"}, {"frequency_cm-1": 271, "symmetry": "Ag", "relative_intensity": null, "raman_active": true, "kinetic_energy": "O 60%, Si 22%"}, {"frequency_cm-1": 289, "symmetry": "Au", "relative_intensity": 3, "raman_active": false, "kinetic_energy": "O 60%, Sc 25%"}, {"frequency_cm-1": 290, "symmetry": "Ag", "relative_intensity": null, "raman_active": true, "kinetic_energy": "O 72%, Sc 21%"}, {"frequency_cm-1": 296, "symmetry": "Au", "relative_intensity": 12, "raman_active": false, "kinetic_energy": "O 51%, Sc 32%"}, {"frequency_cm-1": 303, "symmetry": "Ag", "relative_intensity": null, "raman_active": true, "kinetic_energy": "O 72%, Sc 18%"}, {"frequency_cm-1": 305, "symmetry": "Ag", "relative_intensity": null, "raman_active": true, "kinetic_energy": "O 57%, Ca 18%"}, {"frequency_cm-1": 313, "symmetry": "Au", "relative_intensity": 1, "raman_active": false, "kinetic_energy": "O 61%, Ca 28%"}, {"frequency_cm-1": 322, "symmetry": "Ag", "relative_intensity": null, "raman_active": true, "kinetic_energy": "O 61%, Sc 17%, Ca 15%"}, {"frequency_cm-1": 331, "symmetry": "Au", "relative_intensity": 12, "raman_active": false, "kinetic_energy": "O 64%, Sc 28%"}, {"frequency_cm-1": 335, "symmetry": "Au", "relative_intensity": 6, "raman_active": false, "kinetic_energy": "O 67%, Sc 16%, Si 15%"}, {"frequency_cm-1": 337, "symmetry": "Ag", "relative_intensity": null, "raman_active": true, "kinetic_energy": "O 80%"}, {"frequency_cm-1": 375, "symmetry": "Ag", "relative_intensity": null, "raman_active": true, "kinetic_energy": "O 76%, Si 16%"}, {"frequency_cm-1": 379, "symmetry": "Au", "relative_intensity": 13, "raman_active": false, "kinetic_energy": "O 76%, Si 15%"}, {"frequency_cm-1": 388, "symmetry": "Au", "relative_intensity": 0, "raman_active": false, "kinetic_energy": "O 79%, Si 19%"}, {"frequency_cm-1": 389, "symmetry": "Ag", "relative_intensity": null, "raman_active": true, "kinetic_energy": "O 75%"}, {"frequency_cm-1": 394, "symmetry": "Ag", "relative_intensity": null, "raman_active": true, "kinetic_energy": "O 84%"}, {"frequency_cm-1": 395, "symmetry": "Au", "relative_intensity": 2, "raman_active": false, "kinetic_energy": "O 86%"}, {"frequency_cm-1": 413, "symmetry": "Ag", "relative_intensity": null, "raman_active": true, "kinetic_energy": "O 72%, Si 21%"}, {"frequency_cm-1": 430, "symmetry": "Au", "relative_intensity": 18, "raman_active": false, "kinetic_energy": "O 76%, Si 21%"}, {"frequency_cm-1": 441, "symmetry": "Au", "relative_intensity": 11, "raman_active": false, "kinetic_energy": "O 69%, Si 24%"}, {"frequency_cm-1": 454, "symmetry": "Ag", "relative_intensity": null, "raman_active": true, "kinetic_energy": "O 82%"}, {"frequency_cm-1": 456, "symmetry": "Au", "relative_intensity": 1, "raman_active": false, "kinetic_energy": "O 72%"}, {"frequency_cm-1": 474, "symmetry": "Ag", "relative_intensity": null, "raman_active": true, "kinetic_energy": "O 67%, Si 25%"}, {"frequency_cm-1": 481, "symmetry": "Au", "relative_intensity": 27, "raman_active": false, "kinetic_energy": "O 64%, Si 26%"}, {"frequency_cm-1": 488, "symmetry": "Ag", "relative_intensity": null, "raman_active": true, "kinetic_energy": "O 73%, Si 19%"}, {"frequency_cm-1": 496, "symmetry": "Au", "relative_intensity": 2, "raman_active": false, "kinetic_energy": "O 69%, Si 28%"}, {"frequency_cm-1": 499, "symmetry": "Ag", "relative_intensity": null, "raman_active": true, "kinetic_energy": "O 71%, Si 25%"}, {"frequency_cm-1": 514, "symmetry": "Au", "relative_intensity": 3, "raman_active": false, "kinetic_energy": "O 85%"}, {"frequency_cm-1": 517, "symmetry": "Ag", "relative_intensity": null, "raman_active": true, "kinetic_energy": "O 69%, Si 25%"}, {"frequency_cm-1": 532, "symmetry": "Au", "relative_intensity": 0, "raman_active": false, "kinetic_energy": "O 85%"}, {"frequency_cm-1": 549, "symmetry": "Au", "relative_intensity": 6, "raman_active": false, "kinetic_energy": "O 63%, Si 25%"}, {"frequency_cm-1": 549, "symmetry": "Ag", "relative_intensity": null, "raman_active": true, "kinetic_energy": "O 81%"}, {"frequency_cm-1": 558, "symmetry": "Ag", "relative_intensity": null, "raman_active": true, "kinetic_energy": "O 68%, Si 22%"}, {"frequency_cm-1": 658, "symmetry": "Au", "relative_intensity": 4, "raman_active": false, "kinetic_energy": "O 67%, Si 30%"}, {"frequency_cm-1": 662, "symmetry": "Ag", "relative_intensity": null, "raman_active": true, "kinetic_energy": "O 68%, Si 30%"}, {"frequency_cm-1": 724, "symmetry": "Au", "relative_intensity": 5, "raman_active": false, "kinetic_energy": "Si 55%, O 42%", "motion": "stretches Si–O"}, {"frequency_cm-1": 733, "symmetry": "Ag", "relative_intensity": null, "raman_active": true, "kinetic_energy": "Si 60%, O 38%"}, {"frequency_cm-1": 746, "symmetry": "Au", "relative_intensity": 2, "raman_active": false, "kinetic_energy": "Si 56%, O 40%"}, {"frequency_cm-1": 756, "symmetry": "Ag", "relative_intensity": null, "raman_active": true, "kinetic_energy": "O 50%, Si 45%"}, {"frequency_cm-1": 795, "symmetry": "Au", "relative_intensity": 6, "raman_active": false, "kinetic_energy": "H 86%", "motion": "turns OH groups"}, {"frequency_cm-1": 811, "symmetry": "Ag", "relative_intensity": null, "raman_active": true, "kinetic_energy": "H 82%", "motion": "turns OH groups"}, {"frequency_cm-1": 843, "symmetry": "Au", "relative_intensity": 24, "raman_active": false, "kinetic_energy": "O 59%, Si 39%", "motion": "stretches Si–O"}, {"frequency_cm-1": 867, "symmetry": "Ag", "relative_intensity": null, "raman_active": true, "kinetic_energy": "O 60%, Si 38%", "motion": "stretches Si–O"}, {"frequency_cm-1": 898, "symmetry": "Ag", "relative_intensity": null, "raman_active": true, "kinetic_energy": "O 61%, Si 39%", "motion": "stretches Si–O"}, {"frequency_cm-1": 899, "symmetry": "Au", "relative_intensity": 15, "raman_active": false, "kinetic_energy": "O 61%, Si 37%", "motion": "stretches Si–O"}, {"frequency_cm-1": 923, "symmetry": "Ag", "relative_intensity": null, "raman_active": true, "kinetic_energy": "O 62%, Si 37%", "motion": "stretches Si–O"}, {"frequency_cm-1": 923, "symmetry": "Au", "relative_intensity": 51, "raman_active": false, "kinetic_energy": "O 67%, Si 33%", "motion": "stretches Si–O"}, {"frequency_cm-1": 934, "symmetry": "Au", "relative_intensity": 22, "raman_active": false, "kinetic_energy": "O 57%, Si 42%", "motion": "stretches Si–O"}, {"frequency_cm-1": 953, "symmetry": "Ag", "relative_intensity": null, "raman_active": true, "kinetic_energy": "O 58%, Si 40%", "motion": "stretches Si–O"}, {"frequency_cm-1": 974, "symmetry": "Au", "relative_intensity": 10, "raman_active": false, "kinetic_energy": "O 61%, Si 36%", "motion": "stretches Si–O"}, {"frequency_cm-1": 984, "symmetry": "Ag", "relative_intensity": null, "raman_active": true, "kinetic_energy": "O 56%, Si 43%", "motion": "stretches Si–O"}, {"frequency_cm-1": 992, "symmetry": "Ag", "relative_intensity": null, "raman_active": true, "kinetic_energy": "O 70%, Si 30%", "motion": "stretches Si–O"}, {"frequency_cm-1": 998, "symmetry": "Au", "relative_intensity": 20, "raman_active": false, "kinetic_energy": "O 76%, Si 24%", "motion": "stretches Si–O"}, {"frequency_cm-1": 1011, "symmetry": "Ag", "relative_intensity": null, "raman_active": true, "kinetic_energy": "O 70%, Si 28%", "motion": "stretches Si–O"}, {"frequency_cm-1": 1026, "symmetry": "Au", "relative_intensity": 18, "raman_active": false, "kinetic_energy": "O 58%, Si 41%", "motion": "stretches Si–O"}, {"frequency_cm-1": 1080, "symmetry": "Au", "relative_intensity": 35, "raman_active": false, "kinetic_energy": "O 79%, Si 20%", "motion": "stretches Si–O"}, {"frequency_cm-1": 1081, "symmetry": "Ag", "relative_intensity": null, "raman_active": true, "kinetic_energy": "O 79%, Si 20%", "motion": "stretches Si–O"}, {"frequency_cm-1": 1118, "symmetry": "Au", "relative_intensity": 14, "raman_active": false, "kinetic_energy": "O 81%, Si 18%", "motion": "stretches Si–O"}, {"frequency_cm-1": 1126, "symmetry": "Ag", "relative_intensity": null, "raman_active": true, "kinetic_energy": "O 80%, Si 19%", "motion": "stretches Si–O"}, {"frequency_cm-1": 1260, "symmetry": "Ag", "relative_intensity": null, "raman_active": true, "kinetic_energy": "H 94%", "motion": "turns OH groups"}, {"frequency_cm-1": 1267, "symmetry": "Au", "relative_intensity": 9, "raman_active": false, "kinetic_energy": "H 92%", "motion": "turns OH groups"}, {"frequency_cm-1": 2929, "symmetry": "Au", "relative_intensity": 100, "raman_active": false, "kinetic_energy": "H 93%", "motion": "stretches O–H"}, {"frequency_cm-1": 2937, "symmetry": "Ag", "relative_intensity": null, "raman_active": true, "kinetic_energy": "H 93%", "motion": "stretches O–H"}]}, "structure": {"cell": {"a": 6.775, "b": 7.081, "c": 7.476, "alpha": 104.43, "beta": 93.29, "gamma": 92.39}, "sites": [["Ca", "2i", 0.1598, 0.0867, 0.3315], ["Sc", "2i", 0.146, 0.5953, 0.359], ["H", "2i", 0.4707, 0.8372, 0.3057], ["Si", "2i", 0.1318, 0.2601, 0.9566], ["Si", "2i", 0.3232, 0.9119, 0.7442], ["Si", "2i", 0.358, 0.4781, 0.7227], ["O", "2i", 0.0629, 0.7604, 0.1828], ["O", "2i", 0.1008, 0.3274, 0.1742], ["O", "2i", 0.1654, 0.8745, 0.5656], ["O", "2i", 0.1712, 0.4214, 0.5641], ["O", "2i", 0.2171, 0.0391, 0.9227], ["O", "2i", 0.2969, 0.4048, 0.9023], ["O", "2i", 0.3991, 0.7138, 0.7861], ["O", "2i", 0.4461, 0.628, 0.3513], ["O", "2i", 0.4733, 0.9734, 0.2886]], "relaxed_in": "r²SCAN", "starting_structure": "a calculated one from the Materials Project"}, "ground_state": {"method": "r²SCAN", "program": "dft", "energy_above_hull_meV_per_atom": 0, "magnetic_order": "none"}, "notes_on_the_results": {"notes": ["The Born charges, as means over directions and each element's atoms, are 2.45 for Ca, 3.67 for Sc, 0.80 for H, 3.30 for Si and −1.87 for O. A line's dipole needn't follow from the mean Born charges, since their principal values run from 0.30 to 1.74 for H and from −3.16 to −0.95 for O."]}, "run_times": {"this_property": ["r²SCAN DFPT Γ-point phonons, permittivity and Born charges with their ground state (30 atoms, 36 k-points, further k-points of its own for the field's response): 70 s on 16 vCPUs (Intel Xeon)."]}}